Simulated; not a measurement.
{"formula": "Sr2CaMg2", "space_group": "P2_1/m", "property": "Bader charges", "method": {"name": "r²SCAN, with Bader's analysis of the density", "program": "our DFT code", "known_error": "In our tests on over 100 crystals, our DFT code's and VASP's mean charges of an element differed by 0.01 e in the median, and by about 0.3 e at most, in perchlorates, where our DFT code's match a calculation with all the electrons."}, "notes": ["Sites are numbered by element in the order of the structure's list, and are given only where an element's atoms differ by 0.05 e or more.", "A Bader charge is not an oxidation state: in a salt it's usually smaller, and in an alloy it also counts how the atoms share the space.", "Our own script averages the atoms' charges, and gives any maximum of the density on a bond between two like atoms of a non-metal or metalloid to those atoms.", "Electrons between the atoms, as in an electride, count as an atom's unless the density has a maximum there."], "structure": {"cell": {"a": 7.545, "b": 5.798, "c": 9.62, "beta": 109.82}, "sites": [["Sr", "2e", 0.1085, 0.25, 0.3961], ["Sr", "2e", 0.1392, 0.25, 0.9261], ["Ca", "2e", 0.5635, 0.25, 0.768], ["Mg", "2e", 0.6036, 0.25, 0.4364], ["Mg", "2e", 0.6222, 0.25, 0.126]], "relaxed_in": "r²SCAN", "starting_structure": "a calculated one from the Alexandria database"}, "values": {"mean_charges_e": {"Sr": 1.02, "Ca": 1.06, "Mg": -1.55}, "charges_of_unlike_sites_e": {"Sr1": 1.1, "Sr2": 0.95, "Mg1": -1.39, "Mg2": -1.72}, "mean_basin_volumes_Å3": {"Sr": 31.1, "Ca": 23.0, "Mg": 56.3}}, "ground_state": {"method": "r²SCAN", "program": "our DFT code", "energy_above_hull_meV_per_atom": 80, "magnetic_order": "none"}, "run_times": {"this_property": ["Our DFT code, r²SCAN single point with Bader charges (10 atoms, 240 k-points): 12 s on 16 vCPUs (Intel Xeon)."]}}